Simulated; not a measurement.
{"formula": "LaHoH2I4", "space_group": "P-6m2", "property": "band gap", "method": {"name": "HSE06, without phonons or spin–orbit coupling, but for the values that name the coupling", "program": "our DFT code", "known_error": "In our tests on six semiconductors with 4f electrons in the core, HSE06's gap was narrower than the measured one, mostly an edge of absorption, by 0.35 eV on average and by up to 0.6."}, "notes": ["HSE06's band edges were sought on its k-mesh, at points where the ground state's bands lie at or near their edges, and where its own levels pointed to a narrower gap. So a place that symmetry doesn't fix is usually taken from those bands, and is only rough.", "Real 4f levels can lie within the gap, and absorb light below it.", "Coordinates of k are in the reciprocal axes of the conventional cell.", "The remaining notes are on the crystal's structure and ground state.", "Ho is calculated as trivalent, with its 4f electrons held in the core, so their moment and levels are left out. Its PAW file is pslibrary's, regenerated with an added f projector that was set by agreement with VASP.", "The ground state's values with spin–orbit coupling are our DFT code's without it, plus the changes that VASP finds in r²SCAN, since our DFT code can't add it with our PAW files that hold 4f electrons in the core."], "caution": "The crystal's structure or ground state is in some doubt; see the notes after the results.", "structure": {"cell": {"a": 4.084, "c": 15.487}, "sites": [["La", "1a", 0, 0, 0], ["Ho", "1b", 0, 0, 0.5], ["H", "1c", "1/3", "2/3", 0], ["H", "1f", "2/3", "1/3", 0.5], ["I", "2h", "1/3", "2/3", 0.3673], ["I", "2i", "2/3", "1/3", 0.1441]], "relaxed_in": "r²SCAN+rVV10", "starting_structure": "a calculated one from the Open Quantum Materials Database"}, "values": {"band_gap_eV": 3.53, "gap_type": "indirect", "valence_top_at": "near k = (0.08, 0, 0.49)", "conduction_bottom_at": "near k = (0.17, 0, 0)", "least_direct_gap_eV": 3.64, "least_direct_gap_at": "Γ", "band_gap_with_spin_orbit_eV": 3.43, "least_direct_gap_with_spin_orbit_eV": 3.53}, "ground_state": {"method": "r²SCAN+rVV10", "program": "our DFT code", "energy_above_hull_meV_per_atom": 17, "band_gap_eV": 2.9, "band_gap_with_spin_orbit_eV": 2.8, "magnetic_order_without_4f_moments": "none"}, "notes_on_the_results": {"notes": ["At their nearest, the two edges' k-points lie 0.25 Å⁻¹ apart.", "The gap with spin–orbit coupling is HSE06's, less the 0.10 eV that the coupling takes from the gap in VASP's r²SCAN on this structure. That is only an estimate, and may be too wide, since VASP's band edges weren't searched for. The least direct gap with it is estimated in the same way. The coupling can't be added in our DFT code, since our PAW files with 4f electrons in the core are only scalar-relativistic.", "The remaining notes are on the crystal's structure and ground state.", "The ground state's band edges weren't searched for again with spin–orbit coupling, so its gap with that may be too wide."]}, "run_times": {"this_property": ["Our DFT code, HSE06 single point with band energies (8 atoms, 72 k-points, bands at 1 k-point): 2.3 min on 16 vCPUs (Intel Xeon)."]}}